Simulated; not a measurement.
{"formula": "TaIr2Pd", "space_group": "P4/mmm", "property": "relaxed structure and formation energy", "method": {"name": "r²SCAN", "program": "dft", "known_error": "On alloys and other crystals with few anions or none in our tests, it missed measured formation enthalpies by 0.05 eV per atom and volumes by 1.5% on average. Its competing phases and elements may have used any of our builds. Put on one zero, their energies agreed within 0.13 meV per atom in nine of ten, but about one magnetic run in fifty ended in another state."}, "notes": ["A learned potential took the relaxation's first steps, and DFT finished it. No distortion of lower symmetry was looked for, except any that an order of spins or orbitals brings, so the crystal may be unstable against one.", "The values with spin–orbit coupling rest on a further run, with no atom moved. All the others leave it out.", "The hull is built from a list of measured and predicted phases of these elements, in the same method. Most of those were relaxed by a learned potential and then loosely by DFT, which in a few left the potential's cell as it was.", "In our tests the cohesive energies of 22 transition metals missed by 0.4 eV per atom on average, and a compound carries its elements' errors in proportion.", "The states at the Fermi level are averaged over about 0.1 eV.", "The formation energy is relative to bcc Ta, fcc Ir and fcc Pd (ferromagnetic in r²SCAN, unlike the real metal; the moments lower that metal by about 10 meV per Pd atom).", "Our list of phases has no other structure of this formula, so none was compared."], "values": {"formation_energy_eV_per_atom": -0.556, "energy_above_hull_meV_per_atom": 105, "cohesive_energy_eV_per_atom": 7.13, "band_gap_eV": 0.0, "states_at_fermi_level_per_eV_per_atom": 0.67, "unenhanced_sommerfeld_coefficient_mJ_per_K2_per_mol_of_atoms": 1.57, "density_g_per_cm3": 18.67, "volume_Å3_per_atom": 14.93, "magnetic_order": "none", "formation_energy_with_spin_orbit_eV_per_atom": -0.558, "band_gap_with_spin_orbit_eV": 0.0, "states_at_fermi_level_with_spin_orbit_per_eV_per_atom": 0.68, "dimensions_of_bonding": 3, "is_polar": false, "nearest_neighbours_Å": {"Ir–Pd": 2.75, "Ta–Ir": 2.75}, "neighbours": {"Ta": "8 Ir at 2.75 Å and 4 Pd at 2.80 Å [cuboctahedron]", "Ir": "4 Ta at 2.75 Å, 4 Pd at 2.75 Å and 4 Ir at 2.80 Å [cuboctahedron]", "Pd": "8 Ir at 2.75 Å and 4 Ta at 2.80 Å [cuboctahedron]"}, "shortest_distances_of_other_pairs_Å": {"Ta–Ta": 3.81, "Pd–Pd": 3.81}, "lowest_mixture_of_other_formulas": [{"formula": "TaIr3", "space_group": "Pm-3m", "share_of_atoms": 0.667, "formation_energy_eV_per_atom": -0.751, "structure_is_from": "the Materials Project"}, {"formula": "TaPd3", "space_group": "I4/mmm", "share_of_atoms": 0.333, "formation_energy_eV_per_atom": -0.481, "structure_is_from": "the Materials Project"}], "energy_above_that_mixture_meV_per_atom": 105}, "structure": {"cell": {"a": 3.962, "c": 3.806}, "sites": [["Ta", "1a", 0, 0, 0], ["Ir", "2e", 0, 0.5, 0.5], ["Pd", "1c", 0.5, 0.5, 0]], "relaxed_in": "r²SCAN", "before_relaxation": {"source": "a calculated one from the Alexandria database", "space_group": "P4/mmm", "cell": {"a": 3.988, "c": 3.843}, "sites": [["Ta", "1a", 0, 0, 0], ["Ir", "2e", 0, 0.5, 0.5], ["Pd", "1c", 0.5, 0.5, 0]]}}, "notes_on_the_results": {"notes": ["No lower state came from starting with parallel or opposed spins."]}, "run_times": {"relaxation_and_ground_state": ["The learned potential PET-MAD, first guess at the structure, which DFT may not use (4 atoms): 18 s on 4 vCPUs (AMD EPYC).", "r²SCAN single point, 11 runs: from 6 s (4 atoms, 588 k-points, light settings) to 21 s (8 atoms, 300 k-points, spin-polarised, light settings) on 4 vCPUs (Intel Xeon), summing to 2.2 min.", "r²SCAN relaxation (4 atoms, 600 k-points, 5 steps): 16 s on 4 vCPUs (Intel Xeon).", "r²SCAN relaxation (4 atoms, 3,528 k-points, 6 steps): 13 s on 16 vCPUs (AMD EPYC).", "r²SCAN single point with band energies (4 atoms, 686 k-points, bands at 326 k-points): 14 s on 4 vCPUs (Intel Xeon).", "r²SCAN single point with density of states (4 atoms, 2,304 k-points): 19 s on 4 vCPUs (Intel Xeon).", "r²SCAN+SOC single point with density of states (4 atoms, 2,304 k-points): 9 s on 16 vCPUs (AMD EPYC).", "Together these used 19 vCPU-minutes."]}}